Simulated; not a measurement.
{"formula": "Ba3TiAs4", "space_group": "Pnma", "property": "band gap", "method": {"name": "HSE06, without phonons or spin–orbit coupling, but for the values that name the coupling", "program": "dft", "known_error": "In our tests on 150 semiconductors to which it gave 1 to 4 eV, HSE06 missed the measured gap by 0.3 eV on average, and was up to about 1 eV too narrow in ionic ones."}, "structure": {"cell": {"a": 8.833, "b": 11.028, "c": 10.052}, "sites": [["Ba", "4c", 0.1613, 0.25, 0.0906], ["Ba", "8d", 0.044, 0.5474, 0.3118], ["Ti", "4c", 0.2673, 0.25, 0.5386], ["As", "4c", 0.0298, 0.25, 0.4201], ["As", "4c", 0.2034, 0.25, 0.7682], ["As", "8d", 0.125, 0.5438, 0.9716]], "relaxed_in": "r²SCAN+rVV10", "starting_structure": "a calculated one from the Alexandria database"}, "values": {"band_gap_eV": 1.03, "gap_type": "direct", "valence_top_at": "Γ", "conduction_bottom_at": "Γ", "least_direct_gap_eV": 1.03, "band_gap_with_spin_orbit_eV": 1.01}, "ground_state": {"method": "r²SCAN+rVV10", "program": "dft", "energy_above_hull_meV_per_atom": 26, "band_gap_eV": 0.74, "magnetic_order": "none"}, "notes_on_the_results": {"notes": ["The gap with spin–orbit coupling is HSE06's, less the 0.02 eV that the coupling takes from the gap in r²SCAN on this structure."]}, "run_times": {"this_property": ["HSE06 single point with band energies (32 atoms, 8 k-points, bands at 5 k-points): 41 s on 32 vCPUs (Intel Xeon).", "r²SCAN single point (32 atoms, 12 k-points): 26 s on 4 vCPUs (Intel Xeon).", "r²SCAN single point (32 atoms, 54 k-points): 17 s on 16 vCPUs (Intel Xeon).", "r²SCAN single point with band energies, 2 runs (32 atoms, 36 k-points): 15 s (bands at 4 k-points) and 45 s (bands at 57 k-points) on 16 vCPUs (Intel Xeon).", "r²SCAN+SOC single point with band energies (32 atoms, 3×3×3 k-mesh, with a search for the band edges over many further k-points): 1.8 min on 16 vCPUs (Intel Xeon).", "Together these used 73 vCPU-minutes.", "Of these, the runs added for a study of the band edges with spin–orbit coupling (methods run: r²SCAN, r²SCAN+SOC) used 51 vCPU-minutes.", "A calculation may also rest on runs that weren't added for it."]}}